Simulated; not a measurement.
{"formula": "CaTiO3", "space_group": "Pnma", "property": "shifts of the vibrations at Γ with pressure", "method": {"name": "harmonic modes at Γ, from force constants by perturbation theory in r²SCAN, in cells with 2% less and more volume, with the shape and atoms relaxed", "program": "The DFT code, with our own scripts for the modes and their slopes", "known_error": "In our tests on 14 insulators without moments, half of 62 measured slopes, all under 10 cm⁻¹ per GPa, were met within 0.4, and nine in ten within 1.1."}, "notes": ["A Grüneisen parameter is −d ln ν/d ln V, and a slope is that times the frequency over the bulk modulus, both at zero pressure and 0 K.", "A line whose frequency is imaginary or zero is given no shift.", "Under 50 cm⁻¹ neither a Grüneisen parameter nor a slope counts as a value, since a small error in the forces can change them much.", "In our tests, two codes' Grüneisen parameters differed by up to 0.15 for lines above 170 cm⁻¹, and mostly by up to 0.4 for those from 90 to 150, and none under 90 was compared. For a line near 90 cm⁻¹ that pressure softens fast, they were −5.9 and −4.4.", "Polar modes are taken at their transverse frequencies.", "A negative frequency is an imaginary one.", "The remaining notes are on the crystal's structure and ground state.", "The gap in r²SCAN is typically 20 to 30% too narrow, by our tests."], "caution": "Some of these results are doubtful; see the notes after them.", "structure": {"cell": {"a": 5.451, "b": 7.624, "c": 5.362}, "sites": [["Ca", "4c", 0.0419, 0.25, 0.4912], ["Ti", "4a", 0, 0, 0], ["O", "4c", 0.481, 0.25, 0.5768], ["O", "8d", 0.21, 0.5403, 0.7094]], "relaxed_in": "r²SCAN", "starting_structure": "a measured one from the Crystallography Open Database"}, "values": {"highest_mode_slope_cm-1_per_GPa": 5.3, "highest_mode_gruneisen_parameter": 1.24, "least_gruneisen_parameter_of_modes_from_50_cm-1": 0.72, "modes": [{"frequency_cm-1": -35, "symmetry": "B1u", "allowed_in": "infrared", "gruneisen_parameter": null, "slope_cm-1_per_GPa": null, "kinetic_energy_and_motion": "Ti 52%, O 45%; stretches Ti–O"}, {"frequency_cm-1": 22, "symmetry": "B3u", "allowed_in": "infrared", "gruneisen_parameter": null, "slope_cm-1_per_GPa": null, "kinetic_energy_and_motion": "O 50%, Ti 47%; stretches Ti–O"}, {"frequency_cm-1": 45, "symmetry": "B2u", "allowed_in": "infrared", "gruneisen_parameter": null, "slope_cm-1_per_GPa": null, "kinetic_energy_and_motion": "Ti 77%, O 23%; stretches Ti–O"}, {"frequency_cm-1": 77, "symmetry": "Au", "allowed_in": "neither Raman nor infrared", "gruneisen_parameter": 33.7, "slope_cm-1_per_GPa": 13.5, "kinetic_energy_and_motion": "Ti 95%; stretches Ti–O"}, {"frequency_cm-1": 94, "symmetry": "B2u", "allowed_in": "infrared", "gruneisen_parameter": 27.3, "slope_cm-1_per_GPa": 13.4, "kinetic_energy_and_motion": "Ti 45%, O 45%; stretches Ti–O"}, {"frequency_cm-1": 110, "symmetry": "Au", "allowed_in": "neither Raman nor infrared", "gruneisen_parameter": 12.7, "slope_cm-1_per_GPa": 7.3, "kinetic_energy_and_motion": "Ti 95%; stretches Ti–O"}, {"frequency_cm-1": 143, "symmetry": "Au", "allowed_in": "neither Raman nor infrared", "gruneisen_parameter": 2.6, "slope_cm-1_per_GPa": 1.9, "kinetic_energy_and_motion": "Ca 62%, O 32%"}, {"frequency_cm-1": 152, "symmetry": "Ag", "allowed_in": "Raman", "gruneisen_parameter": 2.4, "slope_cm-1_per_GPa": 1.9, "kinetic_energy_and_motion": "O 80%, Ca 20%"}, {"frequency_cm-1": 160, "symmetry": "B1u", "allowed_in": "infrared", "gruneisen_parameter": 2.2, "slope_cm-1_per_GPa": 1.8, "kinetic_energy_and_motion": "Ca 73%, Ti 19%"}, {"frequency_cm-1": 166, "symmetry": "B3u", "allowed_in": "infrared", "gruneisen_parameter": 2.7, "slope_cm-1_per_GPa": 2.3, "kinetic_energy_and_motion": "Ca 71%, Ti 21%"}, {"frequency_cm-1": 169, "symmetry": "Ag", "allowed_in": "Raman", "gruneisen_parameter": 2.1, "slope_cm-1_per_GPa": 1.8, "kinetic_energy_and_motion": "Ca 89%"}, {"frequency_cm-1": 179, "symmetry": "B2u", "allowed_in": "infrared", "gruneisen_parameter": 2.94, "slope_cm-1_per_GPa": 2.8, "kinetic_energy_and_motion": "O 46%, Ti 36%, Ca 18%"}, {"frequency_cm-1": 187, "symmetry": "B2g", "allowed_in": "Raman", "gruneisen_parameter": 2.07, "slope_cm-1_per_GPa": 2.0, "kinetic_energy_and_motion": "Ca 97%"}, {"frequency_cm-1": 188, "symmetry": "B2g", "allowed_in": "Raman", "gruneisen_parameter": 1.8, "slope_cm-1_per_GPa": 1.8, "kinetic_energy_and_motion": "O 100%"}, {"frequency_cm-1": 197, "symmetry": "B1g", "allowed_in": "Raman", "gruneisen_parameter": 1.86, "slope_cm-1_per_GPa": 1.9, "kinetic_energy_and_motion": "O 99%"}, {"frequency_cm-1": 202, "symmetry": "Au", "allowed_in": "neither Raman nor infrared", "gruneisen_parameter": 2.55, "slope_cm-1_per_GPa": 2.7, "kinetic_energy_and_motion": "O 67%, Ca 28%"}, {"frequency_cm-1": 204, "symmetry": "B3g", "allowed_in": "Raman", "gruneisen_parameter": 2.71, "slope_cm-1_per_GPa": 2.9, "kinetic_energy_and_motion": "Ca 94%"}, {"frequency_cm-1": 219, "symmetry": "B1u", "allowed_in": "infrared", "gruneisen_parameter": 2.32, "slope_cm-1_per_GPa": 2.6, "kinetic_energy_and_motion": "Ca 53%, O 33%"}, {"frequency_cm-1": 224, "symmetry": "B3u", "allowed_in": "infrared", "gruneisen_parameter": 2.6, "slope_cm-1_per_GPa": 3.1, "kinetic_energy_and_motion": "Ca 66%, Ti 18%, O 17%"}, {"frequency_cm-1": 228, "symmetry": "B2g", "allowed_in": "Raman", "gruneisen_parameter": 2.5, "slope_cm-1_per_GPa": 3.0, "kinetic_energy_and_motion": "Ca 98%"}, {"frequency_cm-1": 240, "symmetry": "B1g", "allowed_in": "Raman", "gruneisen_parameter": 1.6, "slope_cm-1_per_GPa": 2.0, "kinetic_energy_and_motion": "Ca 88%"}, {"frequency_cm-1": 253, "symmetry": "Ag", "allowed_in": "Raman", "gruneisen_parameter": 2.29, "slope_cm-1_per_GPa": 3.0, "kinetic_energy_and_motion": "Ca 81%, O 19%"}, {"frequency_cm-1": 254, "symmetry": "B2u", "allowed_in": "infrared", "gruneisen_parameter": 3.7, "slope_cm-1_per_GPa": 4.9, "kinetic_energy_and_motion": "O 47%, Ca 42%"}, {"frequency_cm-1": 265, "symmetry": "B3u", "allowed_in": "infrared", "gruneisen_parameter": 1.43, "slope_cm-1_per_GPa": 2.0, "kinetic_energy_and_motion": "O 82%, Ti 16%"}, {"frequency_cm-1": 283, "symmetry": "B1u", "allowed_in": "infrared", "gruneisen_parameter": 1.65, "slope_cm-1_per_GPa": 2.4, "kinetic_energy_and_motion": "O 81%"}, {"frequency_cm-1": 294, "symmetry": "Au", "allowed_in": "neither Raman nor infrared", "gruneisen_parameter": 1.62, "slope_cm-1_per_GPa": 2.5, "kinetic_energy_and_motion": "O 90%"}, {"frequency_cm-1": 296, "symmetry": "Ag", "allowed_in": "Raman", "gruneisen_parameter": 1.74, "slope_cm-1_per_GPa": 2.7, "kinetic_energy_and_motion": "O 93%"}, {"frequency_cm-1": 308, "symmetry": "B3u", "allowed_in": "infrared", "gruneisen_parameter": 1.69, "slope_cm-1_per_GPa": 2.7, "kinetic_energy_and_motion": "O 70%, Ti 28%"}, {"frequency_cm-1": 325, "symmetry": "B1u", "allowed_in": "infrared", "gruneisen_parameter": 1.37, "slope_cm-1_per_GPa": 2.3, "kinetic_energy_and_motion": "O 77%, Ca 17%"}, {"frequency_cm-1": 343, "symmetry": "B3g", "allowed_in": "Raman", "gruneisen_parameter": 0.93, "slope_cm-1_per_GPa": 1.7, "kinetic_energy_and_motion": "O 94%"}, {"frequency_cm-1": 348, "symmetry": "Ag", "allowed_in": "Raman", "gruneisen_parameter": 1.48, "slope_cm-1_per_GPa": 2.7, "kinetic_energy_and_motion": "O 98%"}, {"frequency_cm-1": 350, "symmetry": "B3u", "allowed_in": "infrared", "gruneisen_parameter": 2.2, "slope_cm-1_per_GPa": 4.0, "kinetic_energy_and_motion": "O 66%, Ti 17%, Ca 17%"}, {"frequency_cm-1": 361, "symmetry": "B1g", "allowed_in": "Raman", "gruneisen_parameter": 1.68, "slope_cm-1_per_GPa": 3.2, "kinetic_energy_and_motion": "O 91%"}, {"frequency_cm-1": 371, "symmetry": "B2g", "allowed_in": "Raman", "gruneisen_parameter": 1.36, "slope_cm-1_per_GPa": 2.6, "kinetic_energy_and_motion": "O 97%"}, {"frequency_cm-1": 375, "symmetry": "B1u", "allowed_in": "infrared", "gruneisen_parameter": 1.77, "slope_cm-1_per_GPa": 3.5, "kinetic_energy_and_motion": "O 92%"}, {"frequency_cm-1": 429, "symmetry": "Au", "allowed_in": "neither Raman nor infrared", "gruneisen_parameter": 1.2, "slope_cm-1_per_GPa": 2.7, "kinetic_energy_and_motion": "Ti 94%; stretches Ti–O"}, {"frequency_cm-1": 429, "symmetry": "B2u", "allowed_in": "infrared", "gruneisen_parameter": 1.17, "slope_cm-1_per_GPa": 2.6, "kinetic_energy_and_motion": "Ti 95%; stretches Ti–O"}, {"frequency_cm-1": 437, "symmetry": "B1u", "allowed_in": "infrared", "gruneisen_parameter": 1.24, "slope_cm-1_per_GPa": 2.8, "kinetic_energy_and_motion": "Ti 91%; stretches Ti–O"}, {"frequency_cm-1": 445, "symmetry": "Au", "allowed_in": "neither Raman nor infrared", "gruneisen_parameter": 2.63, "slope_cm-1_per_GPa": 6.1, "kinetic_energy_and_motion": "O 99%; stretches Ti–O"}, {"frequency_cm-1": 460, "symmetry": "B2g", "allowed_in": "Raman", "gruneisen_parameter": 0.82, "slope_cm-1_per_GPa": 2.0, "kinetic_energy_and_motion": "O 99%"}, {"frequency_cm-1": 466, "symmetry": "B3g", "allowed_in": "Raman", "gruneisen_parameter": 0.97, "slope_cm-1_per_GPa": 2.4, "kinetic_energy_and_motion": "O 100%"}, {"frequency_cm-1": 469, "symmetry": "Ag", "allowed_in": "Raman", "gruneisen_parameter": 1.13, "slope_cm-1_per_GPa": 2.8, "kinetic_energy_and_motion": "O 100%"}, {"frequency_cm-1": 481, "symmetry": "B2u", "allowed_in": "infrared", "gruneisen_parameter": 1.66, "slope_cm-1_per_GPa": 4.2, "kinetic_energy_and_motion": "O 99%; stretches Ti–O"}, {"frequency_cm-1": 493, "symmetry": "B3u", "allowed_in": "infrared", "gruneisen_parameter": 0.96, "slope_cm-1_per_GPa": 2.5, "kinetic_energy_and_motion": "Ti 53%, O 40%; stretches Ti–O"}, {"frequency_cm-1": 494, "symmetry": "B1g", "allowed_in": "Raman", "gruneisen_parameter": 2.6, "slope_cm-1_per_GPa": 6.7, "kinetic_energy_and_motion": "O 100%; stretches Ti–O"}, {"frequency_cm-1": 496, "symmetry": "B1u", "allowed_in": "infrared", "gruneisen_parameter": 0.72, "slope_cm-1_per_GPa": 1.9, "kinetic_energy_and_motion": "Ti 65%, O 25%"}, {"frequency_cm-1": 497, "symmetry": "B2g", "allowed_in": "Raman", "gruneisen_parameter": 1.03, "slope_cm-1_per_GPa": 2.7, "kinetic_energy_and_motion": "O 100%"}, {"frequency_cm-1": 500, "symmetry": "B3g", "allowed_in": "Raman", "gruneisen_parameter": 2.63, "slope_cm-1_per_GPa": 6.9, "kinetic_energy_and_motion": "O 100%; stretches Ti–O"}, {"frequency_cm-1": 504, "symmetry": "Au", "allowed_in": "neither Raman nor infrared", "gruneisen_parameter": 1.75, "slope_cm-1_per_GPa": 4.6, "kinetic_energy_and_motion": "O 99%; stretches Ti–O"}, {"frequency_cm-1": 515, "symmetry": "Ag", "allowed_in": "Raman", "gruneisen_parameter": 2.27, "slope_cm-1_per_GPa": 6.1, "kinetic_energy_and_motion": "O 100%; stretches Ti–O"}, {"frequency_cm-1": 522, "symmetry": "B3u", "allowed_in": "infrared", "gruneisen_parameter": 1.18, "slope_cm-1_per_GPa": 3.2, "kinetic_energy_and_motion": "O 86%; stretches Ti–O"}, {"frequency_cm-1": 526, "symmetry": "B2u", "allowed_in": "infrared", "gruneisen_parameter": 1.55, "slope_cm-1_per_GPa": 4.3, "kinetic_energy_and_motion": "O 100%; stretches Ti–O"}, {"frequency_cm-1": 538, "symmetry": "B1u", "allowed_in": "infrared", "gruneisen_parameter": 1.43, "slope_cm-1_per_GPa": 4.0, "kinetic_energy_and_motion": "O 96%; stretches Ti–O"}, {"frequency_cm-1": 567, "symmetry": "B3u", "allowed_in": "infrared", "gruneisen_parameter": 0.83, "slope_cm-1_per_GPa": 2.5, "kinetic_energy_and_motion": "Ti 53%, O 46%"}, {"frequency_cm-1": 749, "symmetry": "B1g", "allowed_in": "Raman", "gruneisen_parameter": 1.36, "slope_cm-1_per_GPa": 5.3, "kinetic_energy_and_motion": "O 97%; stretches Ti–O"}, {"frequency_cm-1": 778, "symmetry": "B2g", "allowed_in": "Raman", "gruneisen_parameter": 1.25, "slope_cm-1_per_GPa": 5.1, "kinetic_energy_and_motion": "O 100%; stretches Ti–O"}, {"frequency_cm-1": 813, "symmetry": "B3g", "allowed_in": "Raman", "gruneisen_parameter": 1.24, "slope_cm-1_per_GPa": 5.3, "kinetic_energy_and_motion": "O 100%; stretches Ti–O"}], "bulk_modulus_GPa": 191, "percent_change_of_axes_for_1_percent_of_volume": {"a": 0.33, "b": 0.34, "c": 0.33}}, "measured": ["Measured: bulk modulus 177 GPa (perovskite, adiabatic aggregate value).", "Measured: bulk modulus 170.9 GPa (orthorhombic perovskite, single crystal, single-crystal XRD equation of state).", "Measured: bulk modulus 177 GPa (perovskite, isotropic aggregate)."], "ground_state": {"method": "r²SCAN", "program": "dft", "energy_above_hull_meV_per_atom": 0, "magnetic_order": "none"}, "notes_on_the_results": {"notes": ["The lines at 22, 45, 77 and 94 cm⁻¹ would turn imaginary within the range of volume, so their slopes hold only close to the relaxed crystal.", "This crystal's measured slopes, matched by symmetry and frequency, are from Guennou et al. (arXiv:1006.4423). A measured slope is often that of a straight line over several GPa, which can differ much from the slope at zero pressure, and from one experiment to another.", "The lowest frequency is too near zero to tell whether the crystal would distort, since for such a vibration a real one under 60 cm⁻¹ can't be told from an imaginary one.", "Its harmonic spectrum, by frozen waves, has a mode of 33i cm⁻¹ at Γ, so the crystal may distort at 0 K, and all of this is for the undistorted structure."]}, "run_times": {"this_property": ["r²SCAN relaxation in a fixed cell, 6 runs (20 atoms, 200 k-points): from 22 s (2 steps) to 56 s (5 steps) on 16 vCPUs, summing to 3.5 min.", "r²SCAN DFPT Γ-point phonons with their ground state, 3 runs (20 atoms, 72 k-points): 2.9 to 3.3 min each on 16 vCPUs (AMD EPYC), summing to 9.2 min.", "Together these used 3.4 vCPU-hours."]}}